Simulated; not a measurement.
{"formula": "LaCuAsP", "space_group": "I4/mmm", "property": "relaxed structure and formation energy", "method": {"name": "r²SCAN", "program": "dft", "known_error": "On compounds other than oxides and halides in our tests, it missed measured formation enthalpies by 0.06 eV per atom and volumes by 1.6% on average. Its competing phases and elements may have used one too. Put on one zero, their energies agreed within 0.13 meV per atom in nine of ten, but about one magnetic run in fifty ended in another state."}, "notes": ["A learned potential took the relaxation's first steps, and DFT finished it. No distortion of lower symmetry was looked for, except any that an order of spins or orbitals brings, so the crystal may be unstable against one.", "The hull is built from a list of measured and predicted phases of these elements, in the same method. Most of those were relaxed by a learned potential and then loosely by DFT, which in a few left the potential's cell as it was.", "In our tests the cohesive energies of 22 transition metals missed by 0.4 eV per atom on average, and a compound carries its elements' errors in proportion.", "The states at the Fermi level are averaged over about 0.1 eV.", "Our list of phases has no other structure of this formula, so none was compared."], "structure": {"cell": {"a": 3.925, "c": 20.58}, "sites": [["La", "4e", 0, 0, 0.1216], ["Cu", "4d", 0, 0.5, 0.25], ["As", "4c", 0, 0.5, 0], ["P", "4e", 0, 0, 0.3173]], "relaxed_in": "r²SCAN", "before_relaxation": {"source": "a calculated one, made by putting other elements into a structure from the Materials Project or the Crystallography Open Database and relaxing it with the learned potential PET-OMat", "space_group": "I4/mmm", "cell": {"a": 3.921, "c": 20.683}, "sites": [["La", "4e", 0, 0, 0.1229], ["Cu", "4d", 0, 0.5, 0.25], ["As", "4c", 0, 0.5, 0], ["P", "4e", 0, 0, 0.3184]]}}, "values": {"formation_energy_eV_per_atom": -1.034, "energy_above_hull_meV_per_atom": 0, "cohesive_energy_eV_per_atom": 4.55, "band_gap_eV": 0.0, "states_at_fermi_level_per_eV_per_atom": 0.19, "unenhanced_sommerfeld_coefficient_mJ_per_K2_per_mol_of_atoms": 0.46, "density_g_per_cm3": 6.46, "volume_Å3_per_atom": 19.82, "magnetic_order": "none", "dimensions_of_bonding": 3, "is_polar": false, "nearest_neighbours_Å": {"Cu–P": 2.4, "As–As": 2.78, "La–P": 3.05}, "neighbours": {"La": "4 P at 3.05 Å, 4 As at 3.18 Å, 4 Cu at 3.29 Å and 4 La at 3.93 Å [1 more P at 4.03 Å]", "Cu": "4 P at 2.40 Å, 4 Cu at 2.78 Å and 4 La at 3.29 Å [CuP₄ tetrahedron]", "As": "4 As at 2.78 Å and 4 La at 3.18 Å", "P": "4 Cu at 2.40 Å and 4 La at 3.05 Å"}, "lowest_mixture_of_other_formulas": [{"formula": "LaCuAs2", "space_group": "Fmm2", "share_of_atoms": 0.5, "formation_energy_eV_per_atom": -0.994, "structure_is_by_analogy": true}, {"formula": "LaCuP2", "space_group": "Pnma", "share_of_atoms": 0.5, "formation_energy_eV_per_atom": -1.028, "structure_is_by_analogy": true}], "energy_above_that_mixture_meV_per_atom": -23}, "notes_on_the_results": {"notes": ["Through its 4 As and 4 P, La shares faces with 5 La, edges with 4 Cu, and corners with 8 La and 8 Cu. Through its 4 P, Cu shares edges with 4 La and 4 Cu, and corners with 8 La and 4 Cu (Cu–P–Cu 110°).", "The formation energy is relative to double hcp La, fcc Cu, black As (not its usual form) and black P (measured enthalpies usually start from red P or else from white P, which lies higher).", "No lower state came from starting with parallel spins.", "Its electrons could fill whole bands, but these overlap the next by at least 0.85 eV."]}, "run_times": {"relaxation_and_ground_state": ["The learned potential PET-MAD, first guess at the structure, which DFT may not use (8 atoms): 17 s on 4 vCPUs (AMD EPYC).", "r²SCAN single point, 5 runs (8 atoms): from 8 s (243 k-points, light settings) to 17 s (675 k-points) on 4 vCPUs (AMD EPYC), summing to 60 s.", "r²SCAN relaxation (8 atoms, 256 k-points, 6 steps): 19 s on 4 vCPUs (AMD EPYC).", "r²SCAN relaxation (8 atoms, 675 k-points, 4 steps): 10 s on 16 vCPUs (AMD EPYC).", "r²SCAN single point with band energies (8 atoms, 288 k-points, bands at 157 k-points): 10 s on 16 vCPUs (AMD EPYC).", "Together these used 12 vCPU-minutes."]}}